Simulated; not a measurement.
{"formula": "ZrSb", "space_group": "P2_13", "property": "Bader charges", "method": {"name": "r²SCAN, with Bader's analysis of the density", "program": "our DFT code", "known_error": "In our tests on over 100 crystals, our DFT code's and VASP's mean charges of an element differed by 0.01 e in the median, and by about 0.3 e at most, in perchlorates, where our DFT code's match a calculation with all the electrons."}, "notes": ["A Bader charge is not an oxidation state: in a salt it's usually smaller, and in an alloy it also counts how the atoms share the space.", "Our own script averages the atoms' charges, and gives any maximum of the density on a bond between two like atoms of a non-metal or metalloid to those atoms.", "Electrons between the atoms, as in an electride, count as an atom's unless the density has a maximum there.", "The values leave out spin–orbit coupling.", "The remaining notes are on the crystal's structure and ground state.", "A real form can lie above another if it is made at high pressure or temperature. DFT can also misrank two forms, as r²SCAN puts rutile above anatase, and hcp Co above bcc."], "values": {"mean_charges_e": {"Zr": 1.24, "Sb": -1.24}, "mean_basin_volumes_Å3": {"Zr": 16.8, "Sb": 28.9}}, "structure": {"cell": {"a": 5.674}, "sites": [["Zr", "4a", 0.1064, 0.1064, 0.1064], ["Sb", "4a", 0.4073, 0.4073, 0.4073]], "relaxed_in": "r²SCAN", "starting_structure": "a calculated one from the Materials Project"}, "ground_state": {"method": "r²SCAN", "program": "our DFT code", "energy_above_hull_meV_per_atom": 9, "magnetic_order": "none"}, "notes_on_the_results": {"notes": ["The remaining notes are on the crystal's structure and ground state.", "The crystal lies 9 meV per atom above another structure of this formula, one from the Materials Project in space group Cmcm."]}, "run_times": {"this_property": ["Our DFT code, r²SCAN single point with Bader charges (8 atoms, 432 k-points): 19 s on 4 vCPUs (AMD EPYC)."]}}